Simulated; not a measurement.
{"formula": "AgInSe2", "space_group": "I-42d", "property": "point defect", "of": {"defect": "Sn on In's site"}, "method": {"name": "HSE06 supercell at one k-point, with the atoms held where r²SCAN+rVV10 left them after a search in PBEsol, and corrected for its size", "program": "VASP 6.6.1, with our DFT code for the band gap and the permittivities, and pydefect 0.10.1 for the correction", "known_error": "Twenty donors' levels were 0.13 eV from measured ones on average, but the eight deeper than 0.1 eV were 0.3 off and the worst 1.2."}, "notes": ["Charges from +1 to −1 were calculated, in a supercell of 48 atoms whose images lie 11.3 Å apart. There, at one mean-value k-point, away from Γ, VASP relaxed eight defect structures with PBEsol, and then, with r²SCAN+rVV10, the best at each charge that the defect held. A relaxation stops, often at its first step in the second functional, once it is predicted to gain under 4 meV more in the first or 8 meV in the second, and that gain is counted. One that runs out of steps may have up to 50 meV left. The size correction (after Kumagai and Oba) uses a static permittivity of 10.5 to 11.1 by axis, from our DFT code's perturbation theory with r²SCAN. That functional gives this crystal a direct gap of only 0.41 eV, so the permittivity is a rough one, from a coarse k-mesh that avoids the points of high symmetry.", "A DX centre isn't ruled out, since the search has missed that deep state of charge −1 in other such donors. Only the nearest neighbours are listed, so longer bonds may be left out.", "A shallow level's depth isn't the hybrid's own, since the model takes its mass and permittivity from the study in r²SCAN.", "The remaining notes are on the crystal's structure and ground state.", "r²SCAN+rVV10 puts Cu's and Ag's filled d levels too high, so such a compound's gap is typically 0.6 to 1.1 eV too narrow, and can close."], "values": {"host_band_gap_eV": 0.93, "stable_charges": [1, 0], "further_charges_may_be_stable": true, "transition_levels": [{"charges": "+1/0", "above_valence_band_eV": 0.92, "below_conduction_band_eV": 0.01, "kind": "shallow donor"}]}, "structure": {"cell": {"a": 6.117, "c": 11.803}, "sites": [["Ag", "4a", 0, 0, 0], ["In", "4b", 0, 0, 0.5], ["Se", "8d", 0.2555, 0.25, 0.125]], "relaxed_in": "r²SCAN+rVV10", "starting_structure": "a measured one from the Crystallography Open Database"}, "ground_state": {"method": "r²SCAN+rVV10", "program": "our DFT code", "energy_above_hull_meV_per_atom": 0, "magnetic_order": "none"}, "notes_on_the_results": {"notes": ["VASP then ran HSE06 on two of the defect's structures and on the perfect cell, with the atoms held. Those are the states that were stable in r²SCAN or might become so, and the hybrid hasn't tested any other charge. The valence-band top is the perfect cell's highest level, moved by r²SCAN's step from its k-point to the true top, and the gap of 0.9 eV is HSE06's by our DFT code.", "As the Fermi level rises through the gap, the defect's charge goes from +1 to 0. (+1/0) is shallow: no deeper state of its electron was found, and a hydrogen-like model with a calculated band mass of 0.09 free-electron masses binds it by roughly 0.011 eV. No negative state was found to be stable in the gap.", "Counting from the valence-band top, the study from r²SCAN+rVV10's energies, in the same gap, has (+1/0) shallow, about 0.011 eV from the conduction-band bottom by a hydrogen-like model.", "At a charge of +1, it has 4 Se at 2.57 Å, where In had 4 Se at 2.60 Å."]}, "run_times": {"this_property": ["Our DFT code, r²SCAN single point, 2 runs (8 atoms): 8 s (75 k-points) and 14 s (200 k-points) on 4 vCPUs.", "Our DFT code, r²SCAN single point with band energies, 3 runs (8 atoms, 5×5×5 k-mesh): from 10 s (bands at 3 k-points) to 20 s (bands at 70 k-points) on 4 vCPUs (AMD EPYC), summing to 40 s.", "Our DFT code, HSE06 single point, 2 runs (8 atoms, 75 k-points): 35 to 37 s each on 16 vCPUs (AMD EPYC).", "Our DFT code, r²SCAN DFPT permittivity and Born charges with their ground state (8 atoms, 75 k-points): 2.3 min on 16 vCPUs (AMD EPYC).", "Our DFT code, r²SCAN DFPT Γ-point phonons with their ground state (8 atoms, 75 k-points): 11 min on 16 vCPUs (AMD EPYC).", "pydefect, finite-size charge corrections, 13 runs: 2 to 3 s each on 4 vCPUs (AMD EPYC), summing to 31 s.", "Its runs, timed or not, include those on the perfect crystal, and the semilocal search for the defect's structures."]}}